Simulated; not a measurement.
{"formula": "PtTeCl", "space_group": "P4_2/mmc", "property": "Bader charges", "method": {"name": "r²SCAN+rVV10, with Bader's analysis of the density", "program": "our DFT code", "known_error": "In our tests on over 100 crystals, our DFT code's and VASP's mean charges of an element differed by 0.01 e in the median, and by about 0.3 e at most, in perchlorates, where our DFT code's match a calculation with all the electrons."}, "notes": ["A Bader charge is not an oxidation state: in a salt it's usually smaller, and in an alloy it also counts how the atoms share the space.", "Our own script averages the atoms' charges, and gives any maximum of the density on a bond between two like atoms of a non-metal or metalloid to those atoms.", "Electrons between the atoms, as in an electride, count as an atom's unless the density has a maximum there.", "The values leave out spin–orbit coupling."], "structure": {"cell": {"a": 7.389, "c": 5.647}, "sites": [["Pt", "4j", 0.2572, 0, 0], ["Te", "4l", 0.2363, 0, 0.5], ["Cl", "4k", 0.2296, 0.5, 0.5]], "relaxed_in": "r²SCAN+rVV10", "starting_structure": "a calculated one from the Open Quantum Materials Database"}, "values": {"mean_charges_e": {"Pt": -0.07, "Te": 0.52, "Cl": -0.45}, "mean_basin_volumes_Å3": {"Pt": 19.5, "Te": 27.4, "Cl": 30.0}}, "ground_state": {"method": "r²SCAN+rVV10", "program": "our DFT code", "energy_above_hull_meV_per_atom": 0, "magnetic_order": "none"}, "run_times": {"this_property": ["Our DFT code, r²SCAN+rVV10 single point with Bader charges (12 atoms, 300 k-points): 13 s on 16 vCPUs (Intel Xeon)."]}}